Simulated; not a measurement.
{"formula": "Ga2AlAsSe3", "space_group": "Cm", "property": "surface energy and band edges", "of": {"face": "(0 0 1)", "terminations": ["Se, with Ga at 0.54 Å beneath it as cut", "Se, with Ga at 1.32 Å beneath it as cut"]}, "method": {"name": "r²SCAN+rVV10 on a slab", "program": "dft"}, "notes": ["The cut breaks 4.0 Ga–Se (2.48 Å) bonds per nm², for the two new faces together.", "The slab's two sides differ, so its energy and stress are their means, and any pair of numbers is in the order of the terminations.", "The slab is bare and stoichiometric. A learned potential (PET-OMat) chose its cut."], "caution": "Some of these results are doubtful; see the notes after them.", "structure": {"cell": {"a": 13.002, "b": 3.873, "c": 6.789, "beta": 99.18}, "sites": [["Ga", "2a", 0, 0, 0], ["Ga", "2a", 0.4921, 0, 0.5077], ["Al", "2a", 0.2289, 0, 0.7672], ["As", "2a", 0.4212, 0, 0.8173], ["Se", "2a", 0.1817, 0, 0.0811], ["Se", "2a", 0.681, 0, 0.548], ["Se", "2a", 0.9214, 0, 0.3102]], "relaxed_in": "r²SCAN+rVV10", "starting_structure": "a calculated one, made by putting other elements into a structure from the Materials Project or the Crystallography Open Database and relaxing it with the learned potential PET-OMat", "slab": {"atoms": 21, "thickness_A": 20.1, "surface_cell": {"a": 3.87, "b": 6.78, "gamma": 106.6}}}, "values": {"mean_surface_energy_J_per_m2": null, "ionisation_energy_eV": null, "electron_affinity_eV": null}, "ground_state": {"method": "r²SCAN+rVV10", "program": "dft", "energy_above_hull_meV_per_atom": 28, "magnetic_order": "none"}, "notes_on_the_results": {"notes": ["As cut, the slab seems to have an electric field inside, from a polar cut or from charge that passes between its sides, and it wasn't relaxed. Another termination of this face needn't have one. Such a field tilts a slab's levels, and makes its energy depend on its thickness. So its figures are unreliable, and none is given as a value.", "The remaining notes are on the crystal's structure and ground state.", "At its size, the gap in r²SCAN+rVV10 is typically 20 to 40% too narrow, by our tests, and can be under half the real one."], "on_the_method": {"known_error": "None applies, since it gives no value."}}, "run_times": {"this_property": ["The learned potential PET-OMat, first guess at the structure, which DFT may not use (7 atoms): 9 s on 4 vCPUs (Intel Xeon).", "The learned potential PET-OMat, screening and relaxations of candidate slabs, 3 runs (at most 128 atoms): from 53 s (1 face) to 3.5 min (15 faces) on 16 vCPUs (AMD EPYC), summing to 5.2 min.", "r²SCAN+rVV10 relaxation in a fixed cell, 5 runs (cell with vacuum): from 42 s (21 atoms, 18 k-points, 6 steps) to 1.7 min (42 atoms, 8 k-points, 6 steps) on 16 vCPUs, summing to 5.9 min.", "r²SCAN+rVV10 relaxation in a fixed cell (28 atoms, 18 k-points, cell with vacuum, 6 steps): 5 s on one H100 GPU.", "r²SCAN+rVV10 single point, 3 runs (42 atoms, cell with vacuum): from 5 s (15 k-points) to 5 s (20 k-points) on one H100 GPU, summing to 14 s.", "r²SCAN+rVV10 single point, 14 runs: from 13 s (7 atoms, 270 k-points) to 6.4 min (28 atoms, 98 k-points, cell with vacuum) on 4 vCPUs, summing to 36 min.", "r²SCAN+rVV10 single point, 3 runs: from 29 s (28 atoms, 32 k-points, cell with vacuum) to 91 s (42 atoms, 56 k-points, cell with vacuum) on 16 vCPUs (AMD EPYC), summing to 2.7 min.", "r²SCAN+rVV10 single point with band energies, 3 runs (cell with vacuum): from 60 s (28 atoms, 32 k-points, bands at 32 k-points) to 2.7 min (42 atoms, 20 k-points, bands at 20 k-points) on 16 vCPUs, summing to 5.2 min.", "HSE06 single point with band energies (7 atoms, 96 k-points, bands at 1 k-point): 17 s on 16 vCPUs (AMD EPYC).", "r²SCAN+rVV10 single point with band energies, 2 runs (7 atoms, bands at 1 k-point): 14 s (96 k-points) and 14 s (128 k-points) on 4 vCPUs (Intel Xeon).", "r²SCAN+rVV10 single point (42 atoms, 6 k-points, cell with vacuum): 12 s on 16 vCPUs (AMD EPYC).", "r²SCAN+rVV10 single point (21 atoms, 10 k-points, cell with vacuum): 62 s on 4 vCPUs (Intel Xeon).", "HSE06 single point, 2 runs (cell with vacuum): 82 s (21 atoms, 10 k-points) and 2.3 min (42 atoms, 6 k-points) on 16 vCPUs.", "HSE06 single point (28 atoms, 9 k-points, cell with vacuum): 16 min on 16 vCPUs (Intel Xeon).", "Together these used 13 vCPU-hours and 20 s of an H100.", "These runs were for 4 cuts of its faces together."]}}